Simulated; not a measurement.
{"material": "amorphous SiO₂/largely crystalline HfO₂ with an oxide layer of 75% Rb and 25% Y", "family": "dipole layers between amorphous silica and largely crystalline hafnia", "design": {"dopant": "Rb", "codopant": "Y", "share": 25}, "added_cations_1e14_per_cm2": {"Rb": 5.44, "Y": 1.81}, "method": "Learned potentials made this structure. NEP89 quenched the two films, and PET-MAD relaxed them, and then, with every mass set to 25 u, melted the middle of the stack at 5000 K, held it at 3200 K for 4.5 ps, cooled it to 1400 K in 9 ps and then to 100 K, and relaxed it. r²SCAN at 500 eV (PAW, Γ point, dipole correction) then relaxed it for up to 12 steps, towards 0.12 eV/Å. Atoms tagged 0 stayed where the potentials put them, and those tagged 2 moved as one body. The undoped stacks' and crystalline oxides' values were calculated beforehand in the DFT code, with the same PAW files. A threshold shift is the vacuum step of a blank, which is the same stack with a layer of HfO₂, less this stack's.", "check_against_measurements": "This method missed its check: for six elements, differences between mean shifts were 0.32 V off, where 0.25 was allowed and predicting no change gives 0.44. That supports a large change's direction, and not its size. The other quantities are unchecked. No measured shift was compared for Rb. Measured with Y alone, in other stacks: −0.14 V for 0.1 nm of its oxide, and −0.22 V for 0.7 nm (Zheng et al., IEEE Transactions on Electron Devices, 2022).", "limits": "There is no silicon channel, gate metal or fixed charge, and the layer was put at the interface by hand. The potentials have no explicit long-range electrostatics. PET-MAD's energies favour large dipoles more than r²SCAN's do, so it probably exaggerates differences between layers. The slab's free faces can set its gap. The melt's height is fixed by an assumed volume for each oxide, which the added thickness mostly repeats.", "note": "This is one small glass. Its step scatters from glass to glass by 0.6 to 1.2 V, depending on the layer, so only the mean of many is a prediction. A state's shares are as the DFT code divides it among the atoms, and another division would give other shares.", "zero_of_the_shifts": "The blank only adds HfO₂ to HfO₂, which should shift nothing, yet its vacuum step lies 0.26 ± 0.05 V from that of the stack with no layer, for an unknown cause. So the zero of these shifts is unsure by about that much, and those from the blank were mostly more negative than the measured ones.", "threshold_shift_of_all_cells_V": {"mean": -1.668, "standard_error": 0.107, "cells": 122, "mean_from_the_stack_with_no_layer": -1.406}, "r2SCAN": {"vacuum_step_hafnia_less_silica_eV": 0.713, "slab_gap_eV": 2.807, "highest_filled_state_shares": {"O": 0.95, "Si": 0.0, "Hf": 0.05, "Rb": 0.0, "Y": 0.0}, "lowest_empty_state_shares": {"O": 0.58, "Si": 0.14, "Hf": 0.04, "Rb": 0.15, "Y": 0.1}, "threshold_shift_V": -2.002, "largest_force_left_eV_per_angstrom": 0.087, "dopants": {"Rb": {"effective_coordination_number": 5.79, "oxygen_bond_angstrom": 2.965, "share_of_its_oxygens_on_Si": 0.48, "share_of_its_oxygens_on_Hf": 0.58}, "Y": {"effective_coordination_number": 5.32, "oxygen_bond_angstrom": 2.26, "share_of_its_oxygens_on_Si": 0.36, "share_of_its_oxygens_on_Hf": 0.82}}, "Si_O_Si_bridges": 44, "oxygens_on_one_Si": 8, "O_O_bonds": 0}, "structure_from_the_learned_potentials": {"cell_angstrom": [10.5, 10.5, 29.0], "elements": "O O O Si O Si Si Si Si O O O Si O O Si O O Si O Si O O Si O Si O Si O Si O O O O O Si O O Si O Si O O O O O O Si O O O O O O O Si O Si Si Si Si O Si O O O O O Si O O O O Hf O Hf Hf O O O O O O O O O Hf Hf O O O Hf O Hf O O O O Hf O Hf O O O Hf O Hf Hf O O O O Hf Hf Hf O Hf Hf O Hf O O O Hf Hf Hf O O O Hf O Hf O O O O O O O O Hf O O O Rb O O Rb Rb O Rb Rb Y O Rb O O Y", "tags": "10100111100101111100001100001000111111010101001000010001111010110101010022122122122221112121112222212211211121221221111211112212122111212111122211111111111111", "positions_angstrom": [[1.556, 4.528, 10.369], [8.64, 5.703, 7.302], [1.894, 9.693, 8.943], [5.654, 4.928, 6.492], [6.681, 10.021, 8.602], [5.521, 0.579, 8.65], [0.835, 4.093, 11.808], [4.612, 8.137, 11.469], [0.918, 4.497, 8.809], [6.353, 4.644, 7.939], [8.553, 8.902, 7.184], [1.173, 2.5, 12.066], [1.719, 0.686, 8.283], [7.78, 0.831, 11.608], [8.152, 6.113, 11.705], [8.963, 10.304, 11.114], [4.298, 9.984, 8.558], [10.477, 0.209, 11.592], [2.967, 1.622, 5.714], [2.766, 3.223, 5.403], [8.082, 9.222, 8.681], [2.188, 3.916, 7.772], [7.942, 7.791, 9.456], [1.263, 1.194, 11.159], [8.873, 7.211, 5.155], [7.969, 4.474, 8.149], [9.904, 9.843, 5.143], [2.728, 4.519, 6.357], [9.673, 4.059, 11.763], [0.227, 0.651, 5.684], [0.451, 7.987, 6.525], [4.494, 1.259, 5.221], [7.056, 3.357, 11.773], [9.077, 10.18, 9.52], [7.76, 4.596, 9.75], [3.201, 8.76, 8.767], [1.334, 1.575, 9.583], [9.628, 6.817, 15.439], [8.563, 2.838, 5.761], [2.724, 0.558, 11.474], [8.208, 5.837, 5.731], [5.743, 1.543, 9.982], [2.876, 1.287, 7.308], [5.174, 1.626, 12.438], [8.455, 3.114, 7.375], [5.592, 3.574, 5.627], [1.443, 4.921, 12.995], [9.53, 8.482, 5.971], [0.432, 0.506, 7.3], [6.58, 5.996, 5.684], [1.726, 0.815, 5.022], [3.941, 7.497, 12.765], [4.114, 5.325, 6.618], [0.811, 6.047, 8.311], [7.326, 1.817, 5.346], [7.678, 7.514, 11.03], [4.902, 9.715, 11.728], [4.038, 0.404, 12.415], [8.341, 6.048, 16.123], [1.43, 6.865, 7.059], [6.482, 1.843, 11.424], [1.761, 5.754, 5.908], [8.224, 4.5, 11.26], [9.997, 3.908, 8.92], [8.563, 4.352, 5.076], [6.075, 7.503, 11.205], [5.712, 1.647, 7.46], [3.68, 7.944, 10.115], [5.797, 2.002, 5.889], [8.523, 8.801, 11.711], [2.737, 7.598, 7.689], [9.898, 2.016, 5.38], [8.264, 3.084, 22.165], [9.738, 10.083, 23.549], [2.782, 2.098, 15.898], [9.74, 3.083, 23.549], [1.901, 8.333, 22.446], [6.908, 8.57, 20.24], [0.534, 4.831, 23.917], [3.014, 6.583, 22.162], [1.404, 9.963, 17.572], [5.735, 6.585, 21.968], [8.593, 1.334, 23.978], [3.342, 4.833, 23.976], [8.262, 6.586, 22.166], [1.129, 6.828, 17.868], [6.195, 3.021, 19.723], [0.479, 7.985, 16.472], [0.533, 8.334, 23.92], [7.781, 3.184, 18.584], [5.734, 10.083, 21.968], [5.673, 10.187, 19.839], [0.282, 0.658, 15.541], [0.684, 6.446, 19.83], [0.487, 3.082, 21.961], [5.782, 1.333, 23.925], [3.016, 3.083, 22.161], [8.593, 8.335, 23.978], [4.488, 3.082, 23.552], [10.092, 4.618, 19.597], [7.151, 1.334, 22.453], [3.341, 1.334, 23.975], [1.929, 8.572, 15.194], [5.396, 3.973, 17.916], [7.153, 4.834, 22.452], [2.496, 3.476, 18.303], [8.277, 8.624, 18.71], [1.932, 9.983, 19.524], [0.485, 10.082, 21.962], [6.922, 4.884, 20.284], [0.485, 6.584, 21.963], [8.594, 4.836, 23.977], [6.061, 0.162, 16.325], [7.149, 8.335, 22.455], [1.903, 4.832, 22.446], [9.346, 9.038, 16.87], [4.007, 2.606, 17.449], [2.205, 0.247, 15.734], [6.598, 9.755, 18.028], [4.485, 10.083, 23.552], [1.63, 8.198, 20.31], [7.99, 1.168, 16.418], [4.095, 10.045, 16.424], [8.375, 5.202, 18.909], [1.902, 1.334, 22.445], [9.738, 6.584, 23.549], [6.193, 9.39, 14.861], [5.782, 4.832, 23.922], [6.91, 1.261, 20.369], [4.486, 6.582, 23.552], [5.737, 3.082, 21.967], [9.756, 0.636, 17.346], [3.828, 9.568, 19.477], [9.253, 7.041, 19.54], [3.34, 8.333, 23.974], [9.476, 10.132, 19.108], [0.533, 1.334, 23.917], [4.879, 1.527, 18.872], [1.937, 4.951, 20.356], [1.843, 1.333, 20.28], [1.066, 3.128, 19.612], [3.013, 10.084, 22.162], [8.262, 10.084, 22.165], [5.781, 8.333, 23.927], [4.059, 3.905, 13.838], [7.196, 5.321, 15.25], [8.967, 4.745, 16.942], [8.804, 9.711, 14.278], [4.332, 4.786, 9.794], [3.461, 0.016, 13.863], [1.068, 7.494, 12.348], [0.727, 3.886, 15.689], [7.188, 3.331, 16.484], [5.471, 2.074, 15.952], [4.449, 6.512, 19.522], [0.056, 2.217, 18.162], [7.73, 6.823, 17.479], [4.223, 8.587, 14.708]]}, "structure_after_r2SCAN": {"cell_angstrom": [10.5, 10.5, 29.0], "elements": "O O O Si O Si Si Si Si O O O Si O O Si O O Si O Si O O Si O Si O Si O Si O O O O O Si O O Si O Si O O O O O O Si O O O O O O O Si O Si Si Si Si O Si O O O O O Si O O O O Hf O Hf Hf O O O O O O O O O Hf Hf O O O Hf O Hf O O O O Hf O Hf O O O Hf O Hf Hf O O O O Hf Hf Hf O Hf Hf O Hf O O O Hf Hf Hf O O O Hf O Hf O O O O O O O O Hf O O O Rb O O Rb Rb O Rb Rb Y O Rb O O Y", "tags": "10100111100101111100001100001000111111010101001000010001111010110101010022122122122221112121112222212211211121221221111211112212122111212111122211111111111111", "positions_angstrom": [[1.588, 4.556, 10.357], [8.64, 5.703, 7.302], [1.889, 9.694, 8.934], [5.654, 4.928, 6.492], [6.681, 10.021, 8.602], [5.526, 0.585, 8.656], [0.877, 4.165, 11.813], [4.596, 8.276, 11.548], [0.942, 4.495, 8.815], [6.353, 4.644, 7.939], [8.553, 8.902, 7.184], [1.144, 2.561, 12.043], [1.719, 0.686, 8.283], [7.788, 0.899, 11.569], [8.094, 6.172, 11.73], [8.958, 10.345, 11.111], [4.297, 9.991, 8.552], [10.468, 0.267, 11.588], [2.967, 1.622, 5.714], [2.766, 3.223, 5.403], [8.082, 9.222, 8.681], [2.188, 3.916, 7.772], [7.917, 7.818, 9.494], [1.26, 1.243, 11.166], [8.873, 7.211, 5.155], [7.969, 4.474, 8.149], [9.904, 9.843, 5.143], [2.728, 4.519, 6.357], [9.718, 4.202, 11.751], [0.227, 0.651, 5.684], [0.451, 7.987, 6.525], [4.494, 1.259, 5.221], [7.105, 3.425, 11.712], [9.084, 10.175, 9.518], [7.835, 4.704, 9.73], [3.201, 8.768, 8.79], [1.358, 1.582, 9.579], [9.872, 7.196, 15.575], [8.563, 2.838, 5.761], [2.715, 0.618, 11.522], [8.208, 5.837, 5.731], [5.768, 1.583, 9.951], [2.876, 1.287, 7.308], [5.19, 1.78, 12.385], [8.455, 3.114, 7.375], [5.592, 3.574, 5.627], [1.53, 4.972, 12.988], [9.53, 8.482, 5.971], [0.432, 0.506, 7.3], [6.58, 5.996, 5.684], [1.726, 0.815, 5.022], [3.955, 7.743, 12.899], [4.114, 5.325, 6.618], [0.811, 6.047, 8.311], [7.326, 1.817, 5.346], [7.649, 7.591, 11.084], [4.918, 9.86, 11.732], [4.062, 0.552, 12.432], [8.568, 6.435, 16.247], [1.43, 6.865, 7.059], [6.506, 1.92, 11.384], [1.761, 5.754, 5.908], [8.257, 4.587, 11.251], [10.047, 3.844, 8.9], [8.563, 4.352, 5.076], [6.046, 7.607, 11.264], [5.712, 1.647, 7.46], [3.68, 8.016, 10.174], [5.797, 2.002, 5.889], [8.503, 8.872, 11.754], [2.737, 7.598, 7.689], [9.898, 2.016, 5.38], [8.484, 3.498, 22.312], [9.958, 10.496, 23.697], [2.98, 2.416, 16.065], [9.96, 3.497, 23.697], [2.121, 8.746, 22.594], [7.112, 8.982, 20.374], [0.754, 5.245, 24.064], [3.234, 6.996, 22.309], [1.611, 10.324, 17.732], [5.955, 6.998, 22.115], [8.813, 1.748, 24.125], [3.562, 5.247, 24.123], [8.482, 7.0, 22.313], [1.331, 7.197, 18.022], [6.401, 3.432, 19.876], [0.691, 8.391, 16.67], [0.753, 8.747, 24.067], [7.959, 3.591, 18.701], [5.954, 10.497, 22.116], [5.889, 10.602, 19.997], [0.48, 0.975, 15.669], [0.878, 6.849, 20.003], [0.707, 3.496, 22.109], [6.002, 1.746, 24.072], [3.236, 3.497, 22.308], [8.813, 8.749, 24.126], [4.708, 3.496, 23.699], [10.293, 5.012, 19.744], [7.371, 1.748, 22.601], [3.56, 1.748, 24.122], [2.149, 8.88, 15.371], [5.573, 4.385, 18.04], [7.373, 5.248, 22.599], [2.673, 3.895, 18.414], [8.454, 9.013, 18.833], [2.146, 10.388, 19.699], [0.705, 10.496, 22.11], [7.148, 5.284, 20.42], [0.705, 6.997, 22.11], [8.814, 5.249, 24.124], [6.253, 0.543, 16.437], [7.369, 8.748, 22.602], [2.123, 5.245, 22.594], [9.531, 9.432, 16.991], [4.2, 3.005, 17.623], [2.401, 0.571, 15.88], [6.776, 10.157, 18.153], [4.705, 10.496, 23.7], [1.852, 8.593, 20.446], [8.176, 1.57, 16.528], [4.302, 10.362, 16.516], [8.589, 5.6, 19.047], [2.122, 1.747, 22.593], [9.958, 6.997, 23.696], [6.37, 9.792, 14.943], [6.002, 5.246, 24.069], [7.113, 1.678, 20.503], [4.706, 6.995, 23.699], [5.957, 3.496, 22.115], [9.936, 1.03, 17.481], [4.036, 9.993, 19.609], [9.456, 7.444, 19.652], [3.56, 8.747, 24.121], [9.642, 10.525, 19.226], [0.753, 1.748, 24.064], [5.061, 1.94, 19.039], [2.144, 5.356, 20.491], [2.066, 1.752, 20.419], [1.27, 3.529, 19.764], [3.233, 10.497, 22.31], [8.482, 10.498, 22.313], [6.001, 8.747, 24.074], [4.108, 3.974, 13.954], [7.442, 5.706, 15.353], [9.172, 5.136, 17.082], [8.991, 10.133, 14.352], [4.346, 5.022, 9.866], [3.573, 0.284, 13.931], [1.017, 7.582, 12.895], [0.95, 4.264, 15.96], [7.363, 3.74, 16.616], [5.646, 2.451, 16.092], [4.642, 6.944, 19.717], [0.261, 2.596, 18.3], [7.925, 7.22, 17.577], [4.425, 8.894, 14.85]]}, "run_times": ["melt and quench of 2 cells with the learned potential PET-MAD, 64 runs (158 atoms): 3,027 to 5,849 s each on 4 vCPUs (AMD EPYC).", "r²SCAN relaxation, 123 runs (158 atoms): 144 to 1,060 s each on 16 vCPUs (AMD EPYC, Intel Xeon).", "HSE06 single point, 4 runs (158 atoms): 428 to 952 s each on 16 vCPUs (AMD EPYC, Intel Xeon)."]}